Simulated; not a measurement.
{"formula": "Ca2YZn", "space_group": "P4mm", "property": "orbital make-up of the electronic states", "method": {"name": "r²SCAN, with Löwdin's projections of the states", "program": "our DFT code", "known_error": "In our tests on 61 crystals, our DFT code and VASP agreed within 0.05 eV on a centre and 1 point on a share nine times in ten, but another choice of orbitals often changes a share by 10 to 60% of itself, and typically moves a centre by 0.1 eV, or by 0.3 for an early metal's d and 0.7 for a metal's p."}, "notes": ["Our DFT code projects the states on free atoms' orbitals, made orthogonal by Löwdin's method, and our own script averages over energy, so counts and shares are approximate.", "A shell's centre is the mean energy of the middle 80% of its filled states, over all its element's atoms, and its marks are the means around their 10% and 90% points. Its count includes its share of the bonds, so a formally empty shell has one too.", "In our tests against measurement (in arXiv:1505.05245 and arXiv:2007.11150), r²SCAN put the d states of Zn and Cd 1.6 to 3.2 eV too high.", "Energies are from the Fermi level, and states are counted down to −17 eV. A shell may have gaps between its marks, so its centre is a mean and needn't be a level. Weight in a distant band can pull a mark far out, and the centre too.", "Densities of states are of both spins, and are converged to about 5%, except beside narrow peaks and in dips. Those at the Fermi level are averaged over about 0.1 eV, so beside a steep edge they take in its tail.", "The rest of the states lies in shells that aren't named, such as most elements' outer s, or in no orbital, as between the atoms. Most metals' empty p shells aren't projected on, so their neighbours' counts and shares take in part of that weight.", "The empty d shell of Ca is projected on for the shares, and not for the counts.", "The d shells of Ca and Y are wide enough to take in part of the neighbours' states, so their weight in the filled states and at the Fermi level can be too high."], "caution": "The crystal's structure or ground state is in some doubt; see the notes after the results.", "values": {"filled_shells": {"Y 4d": {"electrons_per_atom": 2.6, "centre_eV": -1.13, "lower_mark_eV": -3.6, "upper_mark_eV": -0.2}, "Zn 3d": {"electrons_per_atom": 10.0, "centre_eV": -7.18, "lower_mark_eV": -7.3, "upper_mark_eV": -7.1}}, "states_at_the_fermi_level_per_eV_per_atom": 0.6, "mean_states_per_eV_per_atom_in_ranges_from_the_fermi_level": {"−1.5 to 0 eV": 0.77, "−0.3 to 0 eV": 0.77, "0 to 0.3 eV": 0.6, "0 to 1.5 eV": 1.03}, "shares_at_the_fermi_level_percent": {"Ca 3d": 37, "Y 4d": 36, "the rest": 26}, "states_at_the_fermi_level_per_eV_per_atom_of_its_element": {"Ca 3d": 0.45, "Y 4d": 0.86, "Zn 3d": 0.01}}, "structure": {"cell": {"a": 3.658, "c": 9.47}, "sites": [["Ca", "1a", 0, 0, 0], ["Ca", "1b", 0.5, 0.5, 0.3329], ["Y", "1a", 0, 0, 0.6337], ["Zn", "1b", 0.5, 0.5, 0.799]], "relaxed_in": "r²SCAN", "starting_structure": "a calculated one from the Alexandria database"}, "ground_state": {"method": "r²SCAN", "program": "our DFT code", "energy_above_hull_meV_per_atom": 60, "magnetic_order": "ferromagnetic"}, "notes_on_the_results": {"notes": ["Within 1.5 eV of the Fermi level the density of states, per eV and atom and averaged over about 0.1 eV, is highest (1.47) at +1.25 eV. Within 1.5 eV of the Fermi level it is lowest (0.45) at −0.90 eV.", "The remaining notes are on the crystal's structure and ground state.", "DFT often gives a metal weak moments that the real one lacks, so this one's may not be real."]}, "run_times": {"this_property": ["Our DFT code, r²SCAN single point with density of states, 4 runs (4 atoms, 400 k-points, 2,268-point k-mesh for the density of states, spin-polarised): 32 to 62 s each on 16 vCPUs (AMD EPYC), summing to 3.2 min.", "Of these, the runs added for the analysis of the shells (methods run: r²SCAN) used 25 vCPU-minutes.", "Of these, the runs added for the analysis of the Fermi level (methods run: r²SCAN) used 27 vCPU-minutes.", "A calculation may also rest on runs that weren't added for it."]}}